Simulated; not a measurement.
{"formula": "V6WCo", "space_group": "Pm-3", "property": "plasma frequency and Fermi velocity", "method": {"name": "r²SCAN", "program": "The DFT code and BoltzTraP2 26.3.1", "known_error": "In our tests on 28 metals, its plasma frequencies missed the measured ones by 13% in the median and were mostly too high, most of all in the magnets Fe and FeSn, at 1.7 and 2.6 times the measured."}, "notes": ["BoltzTraP2 interpolated the bands from 121 irreducible k-points. The sums over the Fermi surface are at 300 K, without spin–orbit coupling. The plasma frequency is Drude's, unscreened. All electrons are taken to have one mean free path λ, which isn't calculated. Correlations that make electrons heavier are left out.", "The remaining notes are on the crystal's structure and ground state.", "r²SCAN puts the magnetic metals Cr, Fe and Co too low in energy beside many of their compounds, so one that has been made can seem unstable, most of all where that element is among its competing phases."], "values": {"plasma_frequency_eV": 3.65, "rms_fermi_velocity_1e5_m_per_s": 2.51, "resistivity_times_mean_free_path_1e-16_ohm_m2": 9.9}, "structure": {"cell": {"a": 4.735}, "sites": [["V", "6f", 0.2557, 0, 0.5], ["W", "1a", 0, 0, 0], ["Co", "1b", 0.5, 0.5, 0.5]], "relaxed_in": "r²SCAN", "starting_structure": "a calculated one from the Alexandria database"}, "ground_state": {"method": "r²SCAN", "program": "dft", "energy_above_hull_meV_per_atom": 85, "magnetic_order": "none"}, "notes_on_the_results": {"notes": ["On their own k-mesh, these sums have 1.08 states per eV and atom at the Fermi level."]}, "run_times": {"this_property": ["r²SCAN single point with band energies, 2 runs (8 atoms, 432 k-points): 7 s (bands at 48 k-points) and 11 s (bands at 121 k-points) on 4 vCPUs (AMD EPYC).", "r²SCAN single point with band energies (8 atoms, 432 k-points, bands at 320 k-points): 8 s on 16 vCPUs (Intel Xeon).", "BoltzTraP2, band interpolation and Boltzmann transport, 2 runs (8 atoms, 7 bands): 3 s (48 irreducible k-points) and 3 s (121 irreducible k-points) on 4 vCPUs (AMD EPYC).", "Together these used 3.7 vCPU-minutes."]}}